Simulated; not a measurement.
{"formula": "BiAlO3", "space_group": "R3m", "property": "infrared spectrum", "method": {"name": "r²SCAN, from the harmonic vibrations at Γ and the Born charges", "program": "dft", "known_error": "In our tests of r²SCAN on 200 measured infrared and Raman lines of 41 crystals, half of the frequencies were within 1.6% and nine in ten within 7%, soft ones worst, but no intensity was compared with a measurement."}, "notes": ["By symmetry, the optical modes are 3A1 + 4E, seen in both Raman and infrared spectra; and A2, seen in neither.", "Only a few kinds of bond are examined in naming a mode's motion, so it may also stretch others.", "The lines are at their harmonic, transverse frequencies. Stability away from Γ wasn't calculated. Intensities are areas, averaged over directions and for a mole of the formula as it's written. A relative one has the largest as 100, and is null where symmetry forbids the line. Brackets give the direction of the field that is absorbed. Only the main shares of the kinetic energy are given.", "r²SCAN can greatly overstate the polar distortion of a salt of Pb or Bi, and the frequencies and the static permittivity may then be well off.", "The values leave out spin–orbit coupling.", "The remaining notes are on the crystal's structure and ground state.", "A measured crystal that otherwise matches it is reported with a distortion to a lower symmetry, which the calculated one lacks.", "The measured crystal that matches it was made under high pressure, and may be only metastable at normal pressure.", "With spin–orbit coupling a gap in r²SCAN is usually too narrow, so it needn't be nearer the real one than the gap without."], "caution": "Some of these results are doubtful; see the notes after them.", "values": {"infrared_active_lines": 7, "strongest_line_cm-1": 127, "its_intensity_km_per_mol": 1259, "total_intensity_km_per_mol": 5006, "highest_polar_longitudinal_frequency_cm-1": 694, "lines": [{"frequency_cm-1": 127, "symmetry": "E (⊥ c)", "relative_intensity": 100, "raman_active": true, "kinetic_energy": "O 61%, Bi 25%"}, {"frequency_cm-1": 239, "symmetry": "A1 (∥ c)", "relative_intensity": 28, "raman_active": true, "kinetic_energy": "O 47%, Al 27%, Bi 26%"}, {"frequency_cm-1": 275, "symmetry": "A2", "relative_intensity": null, "raman_active": false, "kinetic_energy": "O 100%"}, {"frequency_cm-1": 384, "symmetry": "E (⊥ c)", "relative_intensity": 81, "raman_active": true, "kinetic_energy": "Al 56%, O 42%"}, {"frequency_cm-1": 417, "symmetry": "A1 (∥ c)", "relative_intensity": 95, "raman_active": true, "kinetic_energy": "Al 59%, O 41%", "motion": "stretches Al–O"}, {"frequency_cm-1": 426, "symmetry": "E (⊥ c)", "relative_intensity": 64, "raman_active": true, "kinetic_energy": "O 89%"}, {"frequency_cm-1": 621, "symmetry": "E (⊥ c)", "relative_intensity": 28, "raman_active": true, "kinetic_energy": "O 90%", "motion": "stretches Al–O"}, {"frequency_cm-1": 663, "symmetry": "A1 (∥ c)", "relative_intensity": 2, "raman_active": true, "kinetic_energy": "O 96%", "motion": "stretches Al–O"}]}, "structure": {"cell": {"a": 5.375, "c": 6.728}, "sites": [["Bi", "3a", 0, 0, 0], ["Al", "3a", 0, 0, 0.4416], ["O", "9b", 0.161, 0.839, 0.2483]], "relaxed_in": "r²SCAN", "starting_structure": "a calculated one from the Open Quantum Materials Database"}, "ground_state": {"method": "r²SCAN", "program": "dft", "energy_above_hull_meV_per_atom": 57, "magnetic_order": "none"}, "notes_on_the_results": {"notes": ["The second strongest line, at 417 cm⁻¹, is 95% as strong as the strongest, so a small error could make them change places.", "The Born charges, as means over directions and each element's atoms, are 4.74 for Bi, 3.03 for Al and −2.59 for O.", "The remaining notes are on the crystal's structure and ground state.", "The crystal's relaxation began in space group Cm with 5 atoms in the primitive cell, and ended within 0.03 Å of the higher symmetry of space group R3m.", "Another structure of this formula, one built by analogy with a form of BiGaO₃, in space group Pcca, lies 10 meV per atom below the crystal.", "Without spin–orbit coupling, a wide gap in r²SCAN of an oxide of Bi is typically within about 10% of the measured edge of absorption."]}, "run_times": {"this_property": ["r²SCAN DFPT Γ-point phonons, permittivity and Born charges with their ground state (5 atoms, 144 k-points, further k-points of its own for the field's response): 16 s on 16 vCPUs (AMD EPYC)."]}}